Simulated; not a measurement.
{"formula": "RbCaNpBr6", "space_group": "P-31c", "property": "Bader charges", "method": {"name": "r²SCAN+U (U = 1 eV on Np), with Bader's analysis of the density", "program": "our DFT code", "known_error": "In our tests on over 100 crystals, our DFT code's and VASP's mean charges of an element differed by 0.01 e in the median, and by about 0.3 e at most, in perchlorates, where our DFT code's match a calculation with all the electrons."}, "notes": ["A Bader charge is not an oxidation state: in a salt it's usually smaller, and in an alloy it also counts how the atoms share the space.", "Our own script averages the atoms' charges, and gives any maximum of the density on a bond between two like atoms of a non-metal or metalloid to those atoms.", "The values leave out spin–orbit coupling.", "The remaining notes are on the crystal's structure and ground state.", "The ground state's moments on neptunium are the spins alone, without the orbital moments that spin–orbit coupling brings. The real moments on neptunium, and their order, may be quite different, or they may vanish.", "With spin–orbit coupling a gap in r²SCAN+U is usually too narrow, so it needn't be nearer the real one than the gap without.", "r²SCAN+U can choose the wrong magnetic order, or give one to a crystal that really has none."], "caution": "The crystal's structure or ground state is in some doubt; see the notes after the results.", "values": {"mean_charges_e": {"Rb": 0.88, "Ca": 1.57, "Np": 2.01, "Br": -0.74}, "mean_basin_volumes_Å3": {"Rb": 30.8, "Ca": 13.9, "Np": 22.5, "Br": 45.0}}, "structure": {"cell": {"a": 7.596, "c": 14.595}, "sites": [["Rb", "2b", 0, 0, 0], ["Ca", "2c", "1/3", "2/3", 0.25], ["Np", "2d", "2/3", "1/3", 0.25], ["Br", "12i", -0.002, 0.3689, 0.638]], "relaxed_in": "r²SCAN+U (U = 1 eV on Np)", "starting_structure": "a calculated one from the Alexandria database"}, "ground_state": {"method": "r²SCAN+U", "program": "our DFT code", "energy_above_hull_meV_per_atom": 24, "magnetic_order": "ferromagnetic", "kind_of_order_is_decided_in_this_method": false}, "notes_on_the_results": {"notes": ["The basins leave out 8% of the cell, where the density is under 0.001 electrons per bohr³.", "The remaining notes are on the crystal's structure and ground state.", "The magnetic order is undecided, since the lowest states are too close to rank with confidence. The spins lie 7.6 Å or more apart and hardly couple, so they would be paramagnetic at all but the lowest temperatures."]}, "run_times": {"this_property": ["Our DFT code, r²SCAN+U single point with Bader charges (18 atoms, 75 k-points, spin-polarised): 72 s on 16 vCPUs (Intel Xeon)."]}}